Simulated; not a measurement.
{"formula": "ZrS2I2", "space_group": "C2/m", "property": "core-level shift in X-ray photoemission", "of": {"line": "S 2p", "reference": "2H-TaS₂, in space group 194"}, "method": {"name": "r²SCAN without spin–orbit coupling, with a core electron taken out of one atom in a supercell of 50 atoms, and the valence electrons relaxed (ΔSCF). Our own script subtracts the reference crystal's result", "program": "VASP 6.6.1, with our DFT code and pydefect 0.10.1 for a charged supercell's images", "known_error": "Our only tests on halides were five lines of Cl, Br and I, whose shifts lay from 0.3 eV below rough measured ones to 1.7 above them, and in oxides with a gap most shifts were about 1 eV too high."}, "notes": ["The hole leaves the supercell charged. The screening part includes a correction of +0.33 eV for its periodic images, with the electrons' permittivity of 4.3 to 6.2 that our DFT code gives in r²SCAN.", "Counted from the valence band's top, as the known error's measurements of such crystals are too, a shift tells as much of that top as of the atom's charge. Counted from the Fermi level, as most spectra are, the line would lie higher by up to that top's real distance from the conduction band. The top is r²SCAN's, whose error differs between kinds of state, so a small shift between two crystals with unlike tops may be the functional's.", "If the valence band's top is mainly of the p states of I, spin–orbit coupling would raise it, and the shift with it, by tenths of an eV.", "The sites of S are numbered as the structure lists them, and a value without a site is the mean over its atoms.", "A positive shift is a higher binding energy than the reference's. The initial-state part is from the level's depth in the ground state, and the screening part is positive where the hole is screened less well than in the reference. Satellites, vibrations and surfaces are left out.", "The level's depth is from the crystal's own cell, and the screening part from two runs of the supercell with the same settings, with the hole and without. There the hole's atom is a species of its own, and the others may have softer PAW files.", "The reference was calculated at its measured structure.", "The remaining notes are on the crystal's structure and ground state.", "The gap in r²SCAN+rVV10 is typically 20 to 30% too narrow, by our tests.", "With spin–orbit coupling a gap in r²SCAN+rVV10 is usually too narrow, so it needn't be nearer the real one than the gap without."], "values": {"binding_energy_from_the_valence_band_top_eV": 161.82, "binding_energy_shift_eV": 1.01, "initial_state_part_eV": 0.32, "screening_part_eV": 0.69, "binding_energy_from_the_valence_band_top_by_site_eV": {"S1": 161.79, "S2": 161.85}, "binding_energy_shift_by_site_eV": {"S1": 0.98, "S2": 1.04}, "initial_state_part_by_site_eV": {"S1": 0.3, "S2": 0.34}, "screening_part_by_site_eV": {"S1": 0.68, "S2": 0.7}, "counted_from": "the valence band's top", "reference_counted_from": "the Fermi level"}, "structure": {"cell": {"a": 7.287, "b": 12.346, "c": 7.468, "beta": 110.29}, "sites": [["Zr", "4g", 0, 0.1364, 0], ["S", "4i", 0.1215, 0, 0.2853], ["S", "4i", 0.2883, 0, 0.1116], ["I", "8j", 0.2401, 0.1991, 0.7542]], "relaxed_in": "r²SCAN+rVV10", "starting_structure": "a guess, made by putting other elements into a structure that a learned potential had relaxed, and scaling its cell"}, "ground_state": {"method": "r²SCAN+rVV10", "program": "our DFT code", "energy_above_hull_meV_per_atom": 12, "magnetic_order": "none"}, "run_times": {"this_property": ["Our DFT code, r²SCAN DFPT permittivity and Born charges with their ground state (10 atoms, 63 k-points, further k-points of its own for the field's response): 29 s on 16 vCPUs (Intel Xeon).", "pydefect, image-charge correction: 2 s on 4 vCPUs (AMD EPYC).", "Its runs, timed or not, include those on its reference."]}}